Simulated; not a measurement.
{"formula": "Ba3CoSb2O9", "space_group": "P6_3/mmc", "property": "shifts of the vibrations at Γ with pressure", "method": {"name": "harmonic modes at Γ, from force constants by displacements in r²SCAN+U, in cells with 2% less and more volume, with the shape and atoms relaxed, in the same magnetic order", "program": "The DFT code, with our own scripts for the modes and their slopes", "known_error": "We haven't tested a magnet's slopes against measurement, but in 14 insulators without moments, half of 62 measured slopes, all under 10 cm⁻¹ per GPa, were met within 0.4."}, "notes": ["A Grüneisen parameter is −d ln ν/d ln V, and a slope is that times the frequency over the bulk modulus, both at zero pressure and 0 K.", "Under 50 cm⁻¹ neither a Grüneisen parameter nor a slope counts as a value, since a small error in the forces can change them much.", "In our tests, two codes' Grüneisen parameters differed by up to 0.15 for lines above 170 cm⁻¹, and mostly by up to 0.4 for those from 90 to 150, and none under 90 was compared. For a line near 90 cm⁻¹ that pressure softens fast, they were −5.9 and −4.4.", "Polar modes are taken at their transverse frequencies.", "The magnetic order lowers the symmetry, and so splits some lines. Their means are given.", "The values leave out spin–orbit coupling.", "The remaining notes are on the crystal's structure and ground state.", "In our tests on oxides, the gap in r²SCAN with a U missed measured ones by 0.5 eV on average, and was about as often too wide as too narrow.", "r²SCAN+U can choose the wrong magnetic order, or give one to a crystal that really has none."], "structure": {"cell": {"a": 5.868, "c": 14.514}, "sites": [["Ba", "2b", 0, 0, 0.25], ["Ba", "4f", "1/3", "2/3", 0.0877], ["Co", "2a", 0, 0, 0], ["Sb", "4f", "1/3", "2/3", 0.6518], ["O", "6h", 0.5186, 0.0372, 0.25], ["O", "12k", 0.1696, 0.3392, 0.5844]], "relaxed_in": "r²SCAN+U (U = 2.3 eV on Co)", "starting_structure": "a measured one from the Crystallography Open Database"}, "values": {"highest_mode_slope_cm-1_per_GPa": 7.6, "highest_mode_gruneisen_parameter": 1.16, "least_gruneisen_parameter_of_modes_from_50_cm-1": 0.37, "modes": [{"frequency_cm-1": 40, "symmetry": "E1g", "allowed_in": "Raman", "gruneisen_parameter": null, "slope_cm-1_per_GPa": null, "kinetic_energy_and_motion": "O 61%, Sb 22%, Ba 17%"}, {"frequency_cm-1": 48, "symmetry": "A2g", "allowed_in": "neither Raman nor infrared", "gruneisen_parameter": null, "slope_cm-1_per_GPa": null, "kinetic_energy_and_motion": "O 100%"}, {"frequency_cm-1": 49, "symmetry": "E2g", "allowed_in": "Raman", "gruneisen_parameter": null, "slope_cm-1_per_GPa": null, "kinetic_energy_and_motion": "Ba 53%, Sb 27%, O 20%"}, {"frequency_cm-1": 53, "symmetry": "E2u", "allowed_in": "neither Raman nor infrared", "gruneisen_parameter": 2.5, "slope_cm-1_per_GPa": 1.1, "kinetic_energy_and_motion": "Ba 49%, Sb 21%, O 20%"}, {"frequency_cm-1": 81, "symmetry": "B1g", "allowed_in": "neither Raman nor infrared", "gruneisen_parameter": 2.5, "slope_cm-1_per_GPa": 1.7, "kinetic_energy_and_motion": "Ba 95%"}, {"frequency_cm-1": 90, "symmetry": "A1g", "allowed_in": "Raman", "gruneisen_parameter": 2.3, "slope_cm-1_per_GPa": 1.9, "kinetic_energy_and_motion": "Ba 98%"}, {"frequency_cm-1": 91, "symmetry": "A2u", "allowed_in": "infrared", "gruneisen_parameter": 2.6, "slope_cm-1_per_GPa": 2.1, "kinetic_energy_and_motion": "Ba 94%"}, {"frequency_cm-1": 96, "symmetry": "A2u", "allowed_in": "infrared", "gruneisen_parameter": 3.6, "slope_cm-1_per_GPa": 3.0, "kinetic_energy_and_motion": "Ba 53%, Sb 26%, O 19%"}, {"frequency_cm-1": 96, "symmetry": "B1g", "allowed_in": "neither Raman nor infrared", "gruneisen_parameter": 2.0, "slope_cm-1_per_GPa": 1.7, "kinetic_energy_and_motion": "Ba 96%"}, {"frequency_cm-1": 98, "symmetry": "B2u", "allowed_in": "neither Raman nor infrared", "gruneisen_parameter": 1.9, "slope_cm-1_per_GPa": 1.6, "kinetic_energy_and_motion": "Ba 97%"}, {"frequency_cm-1": 102, "symmetry": "E1g", "allowed_in": "Raman", "gruneisen_parameter": 3.3, "slope_cm-1_per_GPa": 3.0, "kinetic_energy_and_motion": "Ba 80%, O 20%"}, {"frequency_cm-1": 104, "symmetry": "E1u", "allowed_in": "infrared", "gruneisen_parameter": 2.8, "slope_cm-1_per_GPa": 2.5, "kinetic_energy_and_motion": "Ba 95%"}, {"frequency_cm-1": 107, "symmetry": "E2g", "allowed_in": "Raman", "gruneisen_parameter": 2.6, "slope_cm-1_per_GPa": 2.4, "kinetic_energy_and_motion": "Ba 98%"}, {"frequency_cm-1": 112, "symmetry": "E2u", "allowed_in": "neither Raman nor infrared", "gruneisen_parameter": 3.5, "slope_cm-1_per_GPa": 3.5, "kinetic_energy_and_motion": "Ba 50%, O 29%, Sb 17%"}, {"frequency_cm-1": 113, "symmetry": "B2g", "allowed_in": "neither Raman nor infrared", "gruneisen_parameter": 1.6, "slope_cm-1_per_GPa": 1.6, "kinetic_energy_and_motion": "O 100%"}, {"frequency_cm-1": 116, "symmetry": "E2g", "allowed_in": "Raman", "gruneisen_parameter": 2.9, "slope_cm-1_per_GPa": 3.0, "kinetic_energy_and_motion": "O 49%, Ba 40%"}, {"frequency_cm-1": 119, "symmetry": "E1u", "allowed_in": "infrared", "gruneisen_parameter": 3.3, "slope_cm-1_per_GPa": 3.4, "kinetic_energy_and_motion": "Ba 54%, O 20%, Sb 19%"}, {"frequency_cm-1": 128, "symmetry": "B1u", "allowed_in": "neither Raman nor infrared", "gruneisen_parameter": 2.9, "slope_cm-1_per_GPa": 3.3, "kinetic_energy_and_motion": "O 100%"}, {"frequency_cm-1": 143, "symmetry": "B1g", "allowed_in": "neither Raman nor infrared", "gruneisen_parameter": 1.5, "slope_cm-1_per_GPa": 1.9, "kinetic_energy_and_motion": "Sb 73%, O 20%"}, {"frequency_cm-1": 165, "symmetry": "E2g", "allowed_in": "Raman", "gruneisen_parameter": 1.4, "slope_cm-1_per_GPa": 2.0, "kinetic_energy_and_motion": "O 69%, Sb 23%"}, {"frequency_cm-1": 173, "symmetry": "A1u", "allowed_in": "neither Raman nor infrared", "gruneisen_parameter": 1.48, "slope_cm-1_per_GPa": 2.2, "kinetic_energy_and_motion": "O 100%"}, {"frequency_cm-1": 181, "symmetry": "B2u", "allowed_in": "neither Raman nor infrared", "gruneisen_parameter": 1.93, "slope_cm-1_per_GPa": 3.0, "kinetic_energy_and_motion": "Co 77%"}, {"frequency_cm-1": 188, "symmetry": "E1u", "allowed_in": "infrared", "gruneisen_parameter": 0.95, "slope_cm-1_per_GPa": 1.6, "kinetic_energy_and_motion": "O 95%"}, {"frequency_cm-1": 200, "symmetry": "E2u", "allowed_in": "neither Raman nor infrared", "gruneisen_parameter": 1.35, "slope_cm-1_per_GPa": 2.4, "kinetic_energy_and_motion": "Co 56%, O 40%"}, {"frequency_cm-1": 206, "symmetry": "E1g", "allowed_in": "Raman", "gruneisen_parameter": 0.92, "slope_cm-1_per_GPa": 1.6, "kinetic_energy_and_motion": "Sb 67%, O 31%"}, {"frequency_cm-1": 210, "symmetry": "E1u", "allowed_in": "infrared", "gruneisen_parameter": 2.72, "slope_cm-1_per_GPa": 5.0, "kinetic_energy_and_motion": "Co 83%"}, {"frequency_cm-1": 212, "symmetry": "A2u", "allowed_in": "infrared", "gruneisen_parameter": 2.53, "slope_cm-1_per_GPa": 4.7, "kinetic_energy_and_motion": "Co 84%"}, {"frequency_cm-1": 228, "symmetry": "A2g", "allowed_in": "neither Raman nor infrared", "gruneisen_parameter": 1.66, "slope_cm-1_per_GPa": 3.3, "kinetic_energy_and_motion": "O 100%"}, {"frequency_cm-1": 234, "symmetry": "E2u", "allowed_in": "neither Raman nor infrared", "gruneisen_parameter": 1.93, "slope_cm-1_per_GPa": 3.9, "kinetic_energy_and_motion": "Sb 50%, Co 27%, O 23%"}, {"frequency_cm-1": 235, "symmetry": "B1u", "allowed_in": "neither Raman nor infrared", "gruneisen_parameter": 1.54, "slope_cm-1_per_GPa": 3.2, "kinetic_energy_and_motion": "O 100%"}, {"frequency_cm-1": 267, "symmetry": "E2u", "allowed_in": "neither Raman nor infrared", "gruneisen_parameter": 0.7, "slope_cm-1_per_GPa": 1.6, "kinetic_energy_and_motion": "O 98%"}, {"frequency_cm-1": 275, "symmetry": "E1u", "allowed_in": "infrared", "gruneisen_parameter": 0.63, "slope_cm-1_per_GPa": 1.5, "kinetic_energy_and_motion": "O 92%"}, {"frequency_cm-1": 280, "symmetry": "A1g", "allowed_in": "Raman", "gruneisen_parameter": 0.9, "slope_cm-1_per_GPa": 2.2, "kinetic_energy_and_motion": "Sb 68%, O 32%"}, {"frequency_cm-1": 290, "symmetry": "A2u", "allowed_in": "infrared", "gruneisen_parameter": 0.37, "slope_cm-1_per_GPa": 0.9, "kinetic_energy_and_motion": "O 68%, Sb 31%"}, {"frequency_cm-1": 299, "symmetry": "B2u", "allowed_in": "neither Raman nor infrared", "gruneisen_parameter": 1.0, "slope_cm-1_per_GPa": 2.6, "kinetic_energy_and_motion": "Sb 67%, Co 19%"}, {"frequency_cm-1": 303, "symmetry": "E1g", "allowed_in": "Raman", "gruneisen_parameter": 0.74, "slope_cm-1_per_GPa": 1.9, "kinetic_energy_and_motion": "O 99%"}, {"frequency_cm-1": 308, "symmetry": "E2g", "allowed_in": "Raman", "gruneisen_parameter": 0.6, "slope_cm-1_per_GPa": 1.6, "kinetic_energy_and_motion": "O 95%"}, {"frequency_cm-1": 363, "symmetry": "B1g", "allowed_in": "neither Raman nor infrared", "gruneisen_parameter": 0.52, "slope_cm-1_per_GPa": 1.6, "kinetic_energy_and_motion": "O 94%"}, {"frequency_cm-1": 385, "symmetry": "E2g", "allowed_in": "Raman", "gruneisen_parameter": 0.46, "slope_cm-1_per_GPa": 1.6, "kinetic_energy_and_motion": "O 78%, Sb 21%"}, {"frequency_cm-1": 386, "symmetry": "A1g", "allowed_in": "Raman", "gruneisen_parameter": 0.44, "slope_cm-1_per_GPa": 1.5, "kinetic_energy_and_motion": "O 75%, Sb 24%"}, {"frequency_cm-1": 387, "symmetry": "E1u", "allowed_in": "infrared", "gruneisen_parameter": 0.49, "slope_cm-1_per_GPa": 1.6, "kinetic_energy_and_motion": "O 76%, Sb 22%"}, {"frequency_cm-1": 400, "symmetry": "B2u", "allowed_in": "neither Raman nor infrared", "gruneisen_parameter": 0.49, "slope_cm-1_per_GPa": 1.7, "kinetic_energy_and_motion": "O 83%"}, {"frequency_cm-1": 414, "symmetry": "E1g", "allowed_in": "Raman", "gruneisen_parameter": 0.99, "slope_cm-1_per_GPa": 3.6, "kinetic_energy_and_motion": "O 99%; stretches Sb–O"}, {"frequency_cm-1": 416, "symmetry": "E2u", "allowed_in": "neither Raman nor infrared", "gruneisen_parameter": 0.98, "slope_cm-1_per_GPa": 3.5, "kinetic_energy_and_motion": "O 99%; stretches Sb–O"}, {"frequency_cm-1": 488, "symmetry": "E2g", "allowed_in": "Raman", "gruneisen_parameter": 0.52, "slope_cm-1_per_GPa": 2.2, "kinetic_energy_and_motion": "O 96%; stretches Sb–O"}, {"frequency_cm-1": 489, "symmetry": "E1u", "allowed_in": "infrared", "gruneisen_parameter": 0.52, "slope_cm-1_per_GPa": 2.2, "kinetic_energy_and_motion": "O 96%; stretches Sb–O"}, {"frequency_cm-1": 504, "symmetry": "A2u", "allowed_in": "infrared", "gruneisen_parameter": 0.83, "slope_cm-1_per_GPa": 3.7, "kinetic_energy_and_motion": "O 88%; stretches Sb–O"}, {"frequency_cm-1": 582, "symmetry": "B1g", "allowed_in": "neither Raman nor infrared", "gruneisen_parameter": 0.69, "slope_cm-1_per_GPa": 3.5, "kinetic_energy_and_motion": "O 88%; stretches Sb–O"}, {"frequency_cm-1": 611, "symmetry": "A1g", "allowed_in": "Raman", "gruneisen_parameter": 0.41, "slope_cm-1_per_GPa": 2.2, "kinetic_energy_and_motion": "O 98%; stretches Sb–O"}, {"frequency_cm-1": 612, "symmetry": "B2u", "allowed_in": "neither Raman nor infrared", "gruneisen_parameter": 0.42, "slope_cm-1_per_GPa": 2.2, "kinetic_energy_and_motion": "O 98%; stretches Sb–O"}, {"frequency_cm-1": 620, "symmetry": "E2g", "allowed_in": "Raman", "gruneisen_parameter": 1.61, "slope_cm-1_per_GPa": 8.7, "kinetic_energy_and_motion": "O 91%; stretches Sb–O"}, {"frequency_cm-1": 622, "symmetry": "E1g", "allowed_in": "Raman", "gruneisen_parameter": 1.6, "slope_cm-1_per_GPa": 8.7, "kinetic_energy_and_motion": "O 91%; stretches Sb–O"}, {"frequency_cm-1": 656, "symmetry": "E1u", "allowed_in": "infrared", "gruneisen_parameter": 1.54, "slope_cm-1_per_GPa": 8.8, "kinetic_energy_and_motion": "O 92%; stretches Sb–O"}, {"frequency_cm-1": 657, "symmetry": "E2u", "allowed_in": "neither Raman nor infrared", "gruneisen_parameter": 1.53, "slope_cm-1_per_GPa": 8.8, "kinetic_energy_and_motion": "O 92%; stretches Sb–O"}, {"frequency_cm-1": 702, "symmetry": "A2u", "allowed_in": "infrared", "gruneisen_parameter": 1.31, "slope_cm-1_per_GPa": 8.0, "kinetic_energy_and_motion": "O 98%; stretches Sb–O"}, {"frequency_cm-1": 738, "symmetry": "B2u", "allowed_in": "neither Raman nor infrared", "gruneisen_parameter": 1.21, "slope_cm-1_per_GPa": 7.8, "kinetic_energy_and_motion": "O 92%; stretches Sb–O"}, {"frequency_cm-1": 751, "symmetry": "B1g", "allowed_in": "neither Raman nor infrared", "gruneisen_parameter": 1.17, "slope_cm-1_per_GPa": 7.7, "kinetic_energy_and_motion": "O 95%; stretches Sb–O"}, {"frequency_cm-1": 755, "symmetry": "A1g", "allowed_in": "Raman", "gruneisen_parameter": 1.16, "slope_cm-1_per_GPa": 7.6, "kinetic_energy_and_motion": "O 94%; stretches Sb–O"}], "bulk_modulus_GPa": 114, "percent_change_of_axes_for_1_percent_of_volume": {"a": 0.35, "c": 0.3}}, "ground_state": {"method": "r²SCAN+U", "program": "dft", "energy_above_hull_meV_per_atom": 0, "magnetic_order": "antiferromagnetic"}, "notes_on_the_results": {"notes": ["A separate calculation of its harmonic spectrum, by frozen waves, found no imaginary mode at its own wavevectors."]}, "run_times": {"this_property": ["r²SCAN+U relaxation in a fixed cell, 6 runs (60 atoms, 48 k-points, spin-polarised): from 66 s (4 steps) to 2.6 min (5 steps) on 16 vCPUs, summing to 11 min.", "r²SCAN+U finite-difference Γ-point phonons with their ground state, 3 runs (60 atoms, 24 k-points, spin-polarised): 23 to 64 min each on 16 vCPUs, summing to 2.0 h.", "Together these used 34 vCPU-hours."]}}